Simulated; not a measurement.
{"formula": "Sr3CaPtO6", "space_group": "R-3c", "property": "dielectric response", "method": {"name": "r²SCAN perturbation theory, at 0 K", "program": "dft", "known_error": "In our tests against measurements, in r²SCAN, electronic permittivities under 5, in transition metals' compounds, were typically 10% off (4 crystals), and static ones under 20 were 4% off (85, mostly measured at room temperature)."}, "notes": ["The indices and the reflectance, at normal incidence, hold well below the gap and above the vibrations, and the polarisability is by Clausius and Mossotti's relation. A single permittivity is a mean over directions, and the single index and the reflectance follow from the mean electronic permittivity. The principal indices are listed lowest first, and the birefringence is their spread.", "Tensors have x along a and y in the plane of a and b, and a Born tensor is that of the atom at its site's listed position, with a row for each direction of the field.", "The listed frequencies are harmonic, at Γ and transverse, with each degenerate set given once. Stability away from Γ wasn't calculated.", "The values leave out spin–orbit coupling.", "The remaining notes are on the crystal's structure and ground state.", "In our tests on compounds of Rh, Ir, Pd, Pt or Au with oxygen or a halogen, the gap in r²SCAN was typically 30 to 50% narrower than HSE06's, which may itself be too wide."], "structure": {"cell": {"a": 9.733, "c": 11.504}, "sites": [["Sr", "18e", 0.3652, 0, 0.25], ["Ca", "6a", 0, 0, 0.25], ["Pt", "6b", 0, 0, 0], ["O", "36f", 0.0242, 0.1802, 0.3938]], "relaxed_in": "r²SCAN", "starting_structure": "a guess, made by putting other elements into another crystal's structure, and relaxing or resizing it with learned potentials"}, "values": {"static_permittivity": 12.4, "electronic_permittivity": 4.21, "ionic_permittivity": 8.2, "refractive_index": 2.05, "principal_refractive_indices": [2.029, 2.029, 2.101], "birefringence": 0.072, "reflectance_below_the_gap": 0.119, "electronic_polarisability_Å3_per_formula_unit": 19.4, "static_permittivity_tensor": [[12.4, 0, 0], [0, 12.4, 0], [0, 0, 12.4]], "electronic_permittivity_tensor": [[4.12, 0, 0], [0, 4.12, 0], [0, 0, 4.41]], "born_charges_e": [{"site": "Sr", "mean": 2.62, "tensor": [[2.59, 0, 0], [0, 2.9, 0.44], [0, 0.36, 2.36]]}, {"site": "Ca", "mean": 2.27, "tensor": [[1.54, 0, 0], [0, 1.54, 0], [0, 0, 3.72]]}, {"site": "Pt", "mean": 2.05, "tensor": [[1.97, -0.04, 0], [0.04, 1.97, 0], [0, 0, 2.22]]}, {"site": "O", "mean": -2.03, "tensor": [[-1.65, 0.41, -0.28], [0.33, -2.27, 0.62], [-0.31, 0.63, -2.17]]}], "infrared_active_frequencies_cm-1": [116, 124, 126, 135, 146, 181, 233, 269, 295, 317, 346, 373, 403, 405, 483, 492, 533], "permittivity_that_each_adds": [0.24, 0.36, 0.0, 0.8, 2.8, 0.95, 0.03, 0.0, 0.34, 0.29, 0.15, 0.01, 0.77, 0.19, 0.37, 0.49, 0.39], "other_optical_frequencies_cm-1": [114, 117, 119, 127, 152, 160, 169, 169, 194, 218, 220, 261, 277, 307, 308, 352, 366, 401, 433, 468, 522, 560, 572, 585, 595], "highest_polar_longitudinal_frequency_cm-1": 612}, "ground_state": {"method": "r²SCAN", "program": "dft", "energy_above_hull_meV_per_atom": 0, "magnetic_order": "none"}, "notes_on_the_results": {"notes": ["Of the 8.20 that the ions add to the mean permittivity, 2.80 comes from the vibration at 146 cm⁻¹ (kinetic energy 50% Sr and 38% Pt), 0.95 from that at 181 cm⁻¹ (86% Sr) and 0.80 from that at 135 cm⁻¹ (70% Sr and 20% Pt). The lowest vibration that adds 0.1 or more is at 116 cm⁻¹ (83% Sr and 14% Pt), and adds 0.24. The polar vibrations' mean frequency, weighted by what each adds and taken over inverse squares, is 176 cm⁻¹.", "The lowest optical vibration's kinetic energy is 100% Sr, and the highest one's 100% O.", "The structure's symmetry forbids piezoelectricity."]}, "run_times": {"this_property": ["r²SCAN DFPT Γ-point phonons, permittivity and Born charges with their ground state (22 atoms, 54 k-points, further k-points of its own for the field's response): 50 s on 16 vCPUs (AMD EPYC)."]}}